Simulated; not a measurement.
{"formula": "C11H10N4", "space_group": "P-1", "property": "effective masses", "method": {"name": "r²SCAN+rVV10 without spin–orbit coupling or phonons, as the bare bands' conductivity masses, averaged over each edge's carriers at 300 K", "program": "The DFT code and BoltzTraP2 26.3.1"}, "notes": ["A carrier's mass is the harmonic mean over directions.", "The distance to the next band is the least at one k-point, among the states within 0.1 eV of the edge.", "Values are capped at 50 mₑ. A heavier mass is only rough, and the interpolation's noise can make it far too light.", "Coordinates of k are in the reciprocal axes of the conventional cell.", "The remaining notes are on the crystal's structure and ground state.", "In a crystal of molecules, the gap in r²SCAN+rVV10 was typically 35 to 45% narrower than by G₀W₀ in our tests."], "caution": "Some of these results are doubtful; see the notes after them.", "structure": {"cell": {"a": 6.854, "b": 8.152, "c": 8.419, "alpha": 88.44, "beta": 72.32, "gamma": 86.86}, "sites": [["C", "2i", 0.1202, 0.4263, 0.2773], ["C", "2i", 0.2137, 0.9117, 0.3126], ["C", "2i", 0.2481, 0.091, 0.9765], ["C", "2i", 0.2561, 0.9223, 0.0055], ["C", "2i", 0.2517, 0.1435, 0.8181], ["C", "2i", 0.2569, 0.6743, 0.1178], ["C", "2i", 0.2676, 0.0314, 0.6903], ["C", "2i", 0.2745, 0.8061, 0.8781], ["C", "2i", 0.2769, 0.6472, 0.953], ["C", "2i", 0.281, 0.8635, 0.7181], ["C", "2i", 0.2984, 0.4201, 0.4403], ["H", "2i", 0.0137, 0.4038, 0.2094], ["H", "2i", 0.1115, 0.8382, 0.4096], ["H", "2i", 0.143, 0.0344, 0.3126], ["H", "2i", 0.2396, 0.1772, 0.0742], ["H", "2i", 0.2439, 0.2742, 0.7917], ["H", "2i", 0.2701, 0.0783, 0.5681], ["H", "2i", 0.2989, 0.5286, 0.8945], ["H", "2i", 0.2945, 0.7782, 0.6181], ["H", "2i", 0.3604, 0.9196, 0.3369], ["H", "2i", 0.3655, 0.3814, 0.5368], ["N", "2i", 0.1537, 0.337, 0.4003], ["N", "2i", 0.2401, 0.5567, 0.2445], ["N", "2i", 0.2438, 0.8385, 0.1516], ["N", "2i", 0.3566, 0.554, 0.3501]], "relaxed_in": "r²SCAN+rVV10", "starting_structure": "a measured one from the Crystallography Open Database"}, "values": {"electron_mass_mₑ": 2.0, "electron_masses_by_direction_mₑ": {"at 16° from [01−1]": 0.93, "at 20° from the normal to the bc plane": 3.1, "at 16° from [111]": 9.5}, "electron_density_of_states_mass_mₑ": 2.9, "effective_density_of_conduction_states_at_300_K_per_cm3": 1.3e+20, "conduction_bottom_at": "zone-boundary point k = (0.5, 0.5, 0)", "distance_to_the_next_conduction_band_eV": 0.36, "hole_mass_mₑ": 6.3, "hole_masses_by_direction_mₑ": {"at 13° from [110]": 3.1, "at 23° from [1−10]": 7.2, "at 2° from the normal to the ab plane": "over 50"}, "hole_density_of_states_mass_mₑ": 8.9, "effective_density_of_valence_states_at_300_K_per_cm3": 6.6e+20, "valence_top_at": "zone-boundary point k = (0, 0.5, 0)", "distance_to_the_next_valence_band_eV": 0.1}, "ground_state": {"method": "r²SCAN+rVV10", "program": "dft", "energy_above_hull_meV_per_atom": 221, "magnetic_order": "none"}, "notes_on_the_results": {"notes": ["Holes, whose edge lies at the zone-boundary point k = (0, 0.5, 0): 3.08 mₑ at 13° from [110], 7.19 at 23° from [1−10] and 96 at 2° from the normal to the ab plane, with a harmonic mean of 6.33. Their density-of-states mass, with all bands and valleys, is 8.88 mₑ. At the edge's own wavevector, the next band lies 0.33 eV lower. Among the states within 0.1 eV of the edge, that vertical distance falls to about 0.10 eV."], "on_the_method": {"known_error": "We have no test on crystals of molecules or on bands as narrow as its holes', whose masses depend strongly on the functional, and whose real carriers often hop as small polarons."}}, "run_times": {"this_property": ["r²SCAN+rVV10 single point with band energies, 6 runs (50 atoms, 24 k-points): from 7 s (bands at 1 k-point) to 32 s (bands at 320 k-points) on 16 vCPUs (AMD EPYC), summing to 2.2 min.", "BoltzTraP2, band interpolation and Boltzmann transport (50 atoms, 5 bands, 585 irreducible k-points): 8 s on 4 vCPUs (AMD EPYC).", "Together these used 36 vCPU-minutes."]}}